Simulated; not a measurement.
{"formula": "Sc5Mg3", "space_group": "Cmmm", "property": "orbital make-up of the electronic states", "method": {"name": "r²SCAN, with Löwdin's projections of the states", "program": "our DFT code", "known_error": "In our tests on 61 crystals, our DFT code and VASP agreed within 0.05 eV on a centre and 1 point on a share nine times in ten, but another choice of orbitals often changes a share by 10 to 60% of itself, and typically moves a centre by 0.1 eV, or by 0.3 for an early metal's d and 0.7 for a metal's p."}, "notes": ["Our DFT code projects the states on free atoms' orbitals, made orthogonal by Löwdin's method, and our own script averages over energy, so counts and shares are approximate.", "A shell's centre is the mean energy of the middle 80% of its filled states, over all its element's atoms, and its marks are the means around their 10% and 90% points. Its count includes its share of the bonds, so a formally empty shell has one too.", "Energies are from the Fermi level, and states are counted down to −17 eV. A shell may have gaps between its marks, so its centre is a mean and needn't be a level. Weight in a distant band can pull a mark far out, and the centre too.", "Densities of states are of both spins, and are converged to about 5%, except beside narrow peaks and in dips. Those at the Fermi level are averaged over about 0.1 eV, so beside a steep edge they take in its tail.", "The rest of the states lies in shells that aren't named, such as most elements' outer s, or in no orbital, as between the atoms. Most metals' empty p shells aren't projected on, so their neighbours' counts and shares take in part of that weight.", "The d shell of Sc is wide enough to take in part of the neighbours' states, so its weight in the filled states and at the Fermi level can be too high."], "caution": "The crystal's structure or ground state is in some doubt; see the notes after the results.", "structure": {"cell": {"a": 7.628, "b": 10.026, "c": 4.997}, "sites": [["Sc", "2a", 0, 0, 0], ["Sc", "4e", 0.25, 0.25, 0], ["Sc", "4h", 0.2553, 0, 0.5], ["Mg", "2b", 0.5, 0, 0], ["Mg", "4j", 0, 0.2431, 0.5]], "relaxed_in": "r²SCAN", "starting_structure": "a calculated one from the Alexandria database"}, "values": {"filled_shells": {"Sc 3d": {"electrons_per_atom": 2.0, "centre_eV": -0.9, "lower_mark_eV": -2.4, "upper_mark_eV": -0.2}}, "states_at_the_fermi_level_per_eV_per_atom": 1.11, "mean_states_per_eV_per_atom_in_ranges_from_the_fermi_level": {"−1.5 to 0 eV": 0.92, "−0.3 to 0 eV": 1.16, "0 to 0.3 eV": 1.07, "0 to 1.5 eV": 1.17}, "shares_at_the_fermi_level_percent": {"Sc 3d": 76, "the rest": 24}, "states_at_the_fermi_level_per_eV_per_atom_of_its_element": {"Sc 3d": 1.34}}, "ground_state": {"method": "r²SCAN", "program": "our DFT code", "energy_above_hull_meV_per_atom": 51, "magnetic_order": "antiferromagnetic"}, "notes_on_the_results": {"notes": ["Within 1.5 eV of the Fermi level the density of states, per eV and atom and averaged over about 0.1 eV, is highest (1.63) at +0.50 eV. It stays above half of that from −0.93 to +0.88 eV. Within 1.5 eV of the Fermi level it is lowest (0.53) at the lower end of that range.", "The remaining notes are on the crystal's structure and ground state.", "Another structure of this formula, one from Alexandria in space group P4/mmm, lies 45 meV per atom below the crystal.", "DFT often gives a metal weak moments that the real one lacks, so this one's may not be real."]}, "run_times": {"this_property": ["Our DFT code, r²SCAN single point with density of states (16 atoms, 140 k-points, 819-point k-mesh for the density of states, spin-polarised): 1.8 min on 16 vCPUs (AMD EPYC)."]}}